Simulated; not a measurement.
{"formula": "Sr6AsP2", "space_group": "Pnnm", "property": "magnetic ground state among collinear orders", "method": {"name": "r²SCAN+rVV10", "program": "dft", "known_error": "On insulators without a U in our tests, it told rightly whether a magnet has a net moment or is an antiferromagnet in 124 of 135, missed measured ordered moments by 0.4 μB on average, and gave an order to 9 of 22 that really have none. Its competing phases and elements may have used any of our builds. Put on one zero, their energies agreed within 0.13 meV per atom in nine of ten, but about one magnetic run in fifty ended in another state."}, "notes": ["The moments are spins alone, and a site's is that within a sphere whose radius is about 0.4 of its atom's shortest bond.", "A label such as Sr1 counts that element's sites, in the structure's order."], "caution": "Some of these results are doubtful; see the notes after them.", "values": {"magnetic_order": "antiferromagnetic", "kind_of_order_is_decided_in_this_method": true, "net_moment_μB_per_formula_unit": 0.0, "site_moments_μB": {"Sr1": [0.02, -0.02, 0.01, -0.01], "Sr2": {"from": -0.04, "to": 0.04}, "As": [0.01, -0.01], "P": [0.03, -0.03, 0.0]}, "list_of_orders": [{"order": "spins opposed in 1/4 of the P–Sr2 pairs at 3.02 Å, none of the Sr2–Sr2 pairs at 4.33 Å, all at 4.43 Å and all at 4.48 Å", "energy_meV_per_magnetic_atom": -10.0}, {"order": "the ground state's order (spins opposed in none of the P–Sr2 pairs at 3.02 Å, all of the Sr2–Sr2 pairs at 4.48 Å and half at 7.39 Å)", "energy_meV_per_magnetic_atom": -9.8}, {"order": "spins opposed in none of the P–Sr2 pairs at 3.02 Å, none of the Sr2–Sr2 pairs at 4.33 Å, none at 4.48 Å, half of the As–P pairs at 4.51 Å and all of the Sr2–Sr2 pairs at 7.39 Å", "energy_meV_per_magnetic_atom": -5.3}, {"order": "parallel spins", "energy_meV_per_magnetic_atom": 0}]}, "structure": {"cell": {"a": 7.23, "b": 7.672, "c": 12.767}, "sites": [["Sr", "4g", 0.2188, 0.3414, 0], ["Sr", "8h", 0.2476, 0.8205, 0.1636], ["As", "2a", 0, 0, 0], ["P", "4f", 0, 0.5, 0.1826]], "relaxed_in": "r²SCAN+rVV10", "starting_structure": "a calculated one from the Alexandria database"}, "ground_state": {"method": "r²SCAN+rVV10", "program": "dft", "energy_above_hull_meV_per_atom": 70}, "notes_on_the_results": {"notes": ["By their coarse meshes of k-points, the list's energies can be several meV off.", "Spins are parallel out to 3.01 Å, and opposed in all of the Sr2–Sr2 pairs at 4.52 Å and in none at 4.57 Å. Each spin is spread over several atoms or lies between them. The spin density's absolute value adds up to 1.84 μB per formula unit, and the moments within atomic spheres, without their signs, to 0.14. The state that counts as parallel spins has a net moment of 1.00 μB per formula unit, though part of that state's own spin density is opposed, so that its absolute value adds up to 1.83.", "This is the lowest state found from 24 collinear starts. The list's distances and energies, per magnetic atom, are from rougher runs with fewer k-points, on the structure relaxed from parallel spins. With the two compared states relaxed and with the full k-points, this state lies 14.9 meV per magnetic atom below parallel spins. Most of the moment lies outside the spheres of the atoms that count as magnetic, so these energies aren't couplings between those atoms' spins. The list leaves out the starts that lost their opposed spins, or that were compared only on other k-points, and some higher states. The atoms that count as magnetic here are 1/3 of the Sr and half of the P.", "Another opposed order of its spins, which wasn't relaxed, may lie as low, and would have somewhat different moments and bands."]}}